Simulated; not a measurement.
{"formula": "CuMgO2", "space_group": "Cmme", "property": "dielectric response", "method": {"name": "r²SCAN finite displacements for the vibrations and the Born charges, by forces and Berry phases, and HSE06 perturbation theory for the electronic permittivity, at 0 K, in its magnetic order", "program": "dft", "known_error": "In our tests of this method on magnetic insulators in which HSE06 gave a value, most of them with a U, the electronic permittivity was typically 5% from the measured one (12 crystals, whose mean errors reached 10%), and the static one typically 7% (15, many measured at room temperature, whose mean errors reached 21%)."}, "notes": ["Perturbation theory here doesn't take r²SCAN with spin, so the electronic permittivity is HSE06's, on the same structure.", "The indices and the reflectance, at normal incidence, hold well below the gap and above the vibrations, and the polarisability is by Clausius and Mossotti's relation. A single permittivity is a mean over directions, and the single index and the reflectance follow from the mean electronic permittivity. The principal indices are listed lowest first, and the birefringence is their spread.", "Tensors have x along a and y in the plane of a and b, and a Born tensor is that of the atom at its site's listed position, with a row for each direction of the field. An element's sites are numbered in the structure's order.", "The listed frequencies are harmonic, at Γ and transverse, with each degenerate set given once. Stability away from Γ wasn't calculated.", "The remaining notes are on the crystal's structure and ground state.", "r²SCAN can choose the wrong magnetic order, or give one to a crystal that really has none."], "caution": "Some of these results are doubtful; see the notes after them.", "values": {"static_permittivity": 11.5, "electronic_permittivity": 4.7, "ionic_permittivity": 6.78, "refractive_index": 2.17, "principal_refractive_indices": [2.055, 2.148, 2.293], "birefringence": 0.237, "reflectance_below_the_gap": 0.136, "electronic_polarisability_Å3_per_formula_unit": 4.97, "static_permittivity_tensor": [[12.0, 0, 0], [0, 10.5, 0], [0, 0, 11.9]], "electronic_permittivity_tensor": [[4.62, 0, 0], [0, 5.26, 0], [0, 0, 4.22]], "born_charges_e": [{"site": "Cu", "mean": 1.91, "tensor": [[1.95, 0, -0.66], [0, 2.24, 0], [-0.15, 0, 1.54]]}, {"site": "Mg", "mean": 2.05, "tensor": [[2.04, 0, 0], [0, 1.99, -0.04], [0, -0.48, 2.14]]}, {"site": "O1", "mean": -1.9, "tensor": [[-1.47, 0, 0], [0, -2.7, 0], [0, 0, -1.53]]}, {"site": "O2", "mean": -2.06, "tensor": [[-2.52, 0, 0], [0, -1.53, 0], [0, 0, -2.14]]}], "infrared_active_frequencies_cm-1": [142, 193, 225, 227, 231, 319, 363, 372, 394, 440, 462, 476, 560], "permittivity_that_each_adds": [0.24, 0.28, 0.45, 0.0, 0.4, 0.08, 1.42, 1.2, 0.15, 0.24, 1.68, 0.63, 0.01], "other_optical_frequencies_cm-1": [211, 302, 307, 316, 365, 432, 519, 543], "highest_polar_longitudinal_frequency_cm-1": 650}, "structure": {"cell": {"a": 6.068, "b": 8.148, "c": 3.05}, "sites": [["Cu", "4e", 0.25, 0.25, 0], ["Mg", "4d", 0, 0, 0.5], ["O", "4a", 0.25, 0, 0], ["O", "4g", 0, 0.25, 0.4017]], "relaxed_in": "r²SCAN", "starting_structure": "a calculated one from the Materials Project"}, "ground_state": {"method": "r²SCAN", "program": "dft", "energy_above_hull_meV_per_atom": 38, "magnetic_order": "antiferromagnetic"}, "notes_on_the_results": {"notes": ["Of the 6.78 that the ions add to the mean permittivity, 1.68 comes from the vibration at 462 cm⁻¹ (kinetic energy 68% O and 27% Mg), 1.42 from that at 363 cm⁻¹ (69% O and 25% Mg) and 1.20 from that at 372 cm⁻¹ (75% O and 20% Mg). The lowest vibration that adds 0.1 or more is at 142 cm⁻¹ (93% Cu), and adds 0.24. The polar vibrations' mean frequency, weighted by what each adds and taken over inverse squares, is 314 cm⁻¹.", "The lowest optical vibration's kinetic energy is 93% Cu, and the highest one's 90% O.", "Where the gap without exact exchange is narrow or closed, as it is here, HSE06's electronic permittivity can be far off.", "Whether it has a gap depends on its magnetic state, since it is a metal in at least one other that was tried.", "The structure's symmetry forbids piezoelectricity.", "For comparison, the crystal was relaxed again and calculated wholly in PBEsol, with a U of 7 eV on Cu. Its volume there is 0.5% larger. Its gap on the k-mesh is then 1.06 eV. That gives a mean electronic permittivity of 7.92 and a static one of 15.6, with the lowest vibration at 135 cm⁻¹. That relaxation, and any run in PBEsol with phonons or Berry phases, count in this record's times, but not in its values.", "The remaining notes are on the crystal's structure and ground state.", "Learned potentials relaxed some other structures of this formula and put them higher, and DFT didn't calculate them, so one may still be lower.", "Without a U, the gap in r²SCAN of a compound with moments on an open d shell can be several times too narrow."]}, "run_times": {"this_property": ["r²SCAN finite-difference Γ-point phonons with their ground state (16 atoms, 270 k-points, spin-polarised): 14 min on 16 vCPUs (AMD EPYC).", "r²SCAN single point with Berry-phase polarisation, 10 runs (16 atoms, 360 k-points, spin-polarised): 75 s to 3.5 min each on 16 vCPUs (AMD EPYC), summing to 24 min.", "HSE06 single point (16 atoms, 60 k-points, spin-polarised): 32 s on 16 vCPUs (AMD EPYC).", "HSE06 DFPT permittivity and Born charges with their ground state (16 atoms, 60 k-points, spin-polarised): 19 min on 32 vCPUs (AMD EPYC).", "PBEsol+U single point, 5 runs (16 atoms, spin-polarised): from 7 s (36 k-points, light settings) to 16 s (270 k-points) on 4 vCPUs (AMD EPYC), summing to 47 s.", "PBEsol+U search for the lowest filling of the orbitals, 2 runs (16 atoms, 20 k-points, spin-polarised, light settings): 9 to 14 s each on 4 vCPUs (AMD EPYC).", "PBEsol+U relaxation (16 atoms, 60 k-points, spin-polarised, 6 steps): 15 s on 4 vCPUs (AMD EPYC).", "PBEsol+U single point with band energies (16 atoms, 270 k-points, bands at 103 k-points, spin-polarised): 14 s on 16 vCPUs (AMD EPYC).", "PBEsol+U single point with band energies, 2 runs (16 atoms, 270 k-points, spin-polarised): 27 s (bands at 22 k-points) and 29 s (bands at 17 k-points) on 4 vCPUs (AMD EPYC).", "PBEsol+U DFPT Γ-point phonons, permittivity and Born charges with their ground state (16 atoms, 144 k-points, 768-point k-mesh for the field's response in a reduced basis, spin-polarised): 11 min on 16 vCPUs (AMD EPYC).", "Together these used 24 vCPU-hours."]}}